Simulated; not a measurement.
{"subject": "A step of wet etching: the Si–O bond of Si(OH)₂F–OSiH₃, attacked in water by HF, with no further water molecules", "context": "The cluster is a free molecule that stands for one site of SiO₂, with no lattice to hold it. The etchant is met in dilute HF. Clusters and etchants are crossed systematically, so this needn't be a workable etch, and one step's rate isn't a film's etch rate.", "cluster_smiles": "O[Si:1](O)(F)[O:2][SiH3]", "etchant_smiles": "[FH:3]", "numbered_atoms": "1 is the centre, 2 leaves it, and 3 or an atom like it attacks. Protons on N, O, S and halogens are free to move, so the names are of the starting forms.", "total_charge": 0, "method": {"search": "A learned potential (OrbMol-v2), with a correction for the solvent that we fitted to DFT, searched at random for the complexes, intermediates and saddles, with protons passing directly or by way of the other molecules. It kept only paths on which the named etchant breaks the named bond, though a water may bind the centre too, and which leave the cluster's other bonds whole. So an attack by another of the molecules, on another bond or on a capping group may be faster. Most of that search ran on a quicker network that we taught to copy the potential, which then refined the lowest. All structures are closed shells, so no path by way of radicals, or of the solid's own electrons and holes, was searched.", "structures_and_vibrations": "B3LYP-D4 in PySCF, in a C-PCM continuum of water with SMD's radii (but at least 2 Å for metals), then converged the lowest candidates, followed each saddle downhill to both its ends by relaxations in short steps, and gave the vibrations, by differences of its forces. Its basis is def2-SVP on H to F, and def2-TZVP on heavier atoms without the main groups' f functions, with diffuse functions on N, chalcogens and halogens. Every structure, vibration and energy here is from DFT or beyond. ", "energies": "Final energies are single points by PySCF, in the def2-TZVPD basis with density fitting, in SMD's continuum of water at 25 °C, with SMD18's radii for Br and I and at least 2 Å for each metal. Elements past Kr have def2's scalar-relativistic core potentials, and there is no other relativity, no spin–orbit coupling and no counterpoise correction. The second continuum is C-PCM, with 1.2 times the van der Waals radii (1.32 Å for H, and at least 2.4 Å for metals) and no surface tensions. The values in a vacuum are on the same structures. There most ions with two or more negative charges don't bind their last electrons, which only the basis holds in. CCSD(T) is a composite estimate of its basis limit in a vacuum, with ωB97M-V's solvation energy added: Hartree–Fock in quadruple zeta, MP2's correlation extrapolated from triple and quadruple zeta (both by PySCF), and Psi4's DLPNO-CCSD(T) less its local MP2 in triple zeta, with its normal cut-offs, but for a tight one on pairs and looser ones on triples. The bases are jun-cc-pV(n+d)Z for H, B to F and Al to Cl, cc-pwCVnZ for the d block, and aug-cc-pwCVnZ less its highest diffuse shell for the heavier p block, with core potentials from Cu on. The d block's outer cores and the heavier p block's d shells are correlated, and other cores are frozen. On 14 small reactions of ours, the local approximation was 0.014 eV (0.6% of their mean size) from canonical CCSD(T) on average, and at most 0.04 eV (3%), and bound every complex a little too weakly.", "charges_and_bond_orders": "Charges, Wiberg's bond orders (both in intrinsic atomic orbitals) and frontier levels are ωB97M-V's in SMD. Atoms are numbered by their lines in that point's own structure, and angles are in degrees.", "free_energies": "A free energy adds to each method's energy the zero-point and thermal terms of a rigid rotor and harmonic oscillator, with Grimme's free-rotor entropy for soft modes, at 1 mol/L. Each state is the lowest arrangement that was found for it, with no symmetry number or entropy of conformers, so values are for one bond. Changes of conformer and of hydrogen bonds, the moves of protons away from an intermediate's centre or within the reactants' and products' complexes, and a metal's uptake of water are all taken to be fast.", "barriers_and_rates": "The barrier is the largest rise in free energy along the path, from the separate reactants, their complex, or any intermediate that is reached before that rise's top. B3LYP-D4, with estimated thermal terms, judges which minima off the path are so reached. But where such a minimum seemed deep enough to raise the barrier, and its way in lay within about 30 kJ/mol of that top, ωB97M-V at 25 °C settles it for all methods. Every method's barrier is along the path that is lowest by ωB97M-V, which needn't be its own lowest. Rates are Eyring's, with no tunnelling or recrossing. The continuum is that of pure water at 25 °C at every temperature, which is a rough stand-in for a hot or concentrated bath, and its own entropy is counted in the energy. Bringing molecules together costs a gas's entropy here, so a barrier from the separate reactants probably grows too fast with temperature, by roughly 15 kJ/mol in 100 K, and these rates give no reliable activation energy."}, "known_errors": "These calculations missed their check against measurements, in every method. On 31 measured rates of molecules in water, ωB97M-V's barriers are 13 kJ/mol (17%) off on average, which is over a hundredfold in rate. It orders 49 of 53 clearly different pairs of molecules' rates rightly, but its differences are about as far off as the measured ones are large. Against 19 etch rates of Si, Ge and their compounds, each taken as one site's barrier, it's 27 kJ/mol (30%) off, and orders only 16 of 21 clear pairs rightly, so it doesn't predict selectivities. Its 22 activation energies are 30 kJ/mol (51%) too low on average. No molecule tested an oxidation, fluoride's attack on Si, or any bond of Si or Ge but Si–O, and nothing tested HfO₂, ZrO₂, a low-k film or any III–V compound but AlN. For Si–O bonds, ωB97M-V's barriers are 13 kJ/mol (19%) too high on average for four methylsiloxanes with H₃O⁺ and OH⁻, but 30 (30%) too low against six etch rates of silica. In our own tests, three new searches in place of the one, with an earlier and less thorough way of following them up, moved 102 barriers by 4 kJ/mol (6%) on average, 13 of them by over 10, and by at most 26. Converging and vibrating the structures again in a triple-zeta basis on every atom moved 21 smaller cases' barriers by 1.2 kJ/mol (1.4%) on average, and by at most 4. The forces leave out the grid's response. Adding it, on a finer grid, moved 34 structures' free energies by 0.3 kJ/mol on average (0.4% of a typical barrier), and by at most 3.", "separate_reactants": {"about": "The zero of every level is the cluster alone at 1 mol/L, and the etchant together with its waters at 1 mol/L, each in the continuum.", "cluster": {"centre": "Si2", "centre's_charge": 2.03, "centre's_neighbours": [{"atoms": "Si2–O5", "group": "O(Si), which leaves", "length_ang": 1.601, "bond_order": 0.75, "charge": -1.02, "hydrogen_bonds_accepted": 0}, {"atoms": "Si2–O1", "group": "OH", "length_ang": 1.622, "bond_order": 0.77, "charge": -0.91, "hydrogen_bonds_accepted": 0, "angle_from_the_leaving_atom": 113}, {"atoms": "Si2–O3", "group": "OH", "length_ang": 1.62, "bond_order": 0.77, "charge": -0.91, "hydrogen_bonds_accepted": 0, "angle_from_the_leaving_atom": 109}, {"atoms": "Si2–F4", "group": "F", "length_ang": 1.611, "bond_order": 0.62, "charge": -0.59, "hydrogen_bonds_accepted": 0, "angle_from_the_leaving_atom": 107}], "highest_filled_eV": -11.373, "lowest_empty_eV": 0.613, "imaginary_modes_counted_as_real_per_cm": ["38i"]}, "etchant_with_its_waters": {"molecules": "HF", "highest_filled_eV": -14.328}}, "mechanism": "associative: the centre takes a new group, and the bond breaks afterwards", "lowest_path_found": [{"point": "the reactants' complex", "molecules": "Si₂H₅O₃F + HF", "free_energy_at_25_C_kJ_per_mol": {"ωB97M-V": 11.3, "PBE0-D3(BJ)": 7.8, "r²SCAN-D4": 7.3, "LC-ωPBE-D3(BJ)": 11.0, "CCSD(T)": 12.1, "ωB97M-V in C-PCM": 10.7}, "energy_without_thermal_terms_by_ωB97M-V_kJ_per_mol": -25.0, "centre": "Si2", "centre's_charge": 2.04, "centre's_neighbours": [{"atoms": "Si2–O5", "group": "O(Si), which leaves", "length_ang": 1.594, "bond_order": 0.77, "charge": -1.02, "hydrogen_bonds_accepted": 0}, {"atoms": "Si2–O1", "group": "OH", "length_ang": 1.64, "bond_order": 0.71, "charge": -0.86, "hydrogen_bonds_accepted": 1, "angle_from_the_leaving_atom": 106}, {"atoms": "Si2–O3", "group": "OH", "length_ang": 1.616, "bond_order": 0.79, "charge": -0.9, "hydrogen_bonds_accepted": 0, "angle_from_the_leaving_atom": 115}, {"atoms": "Si2–F4", "group": "F", "length_ang": 1.601, "bond_order": 0.63, "charge": -0.58, "hydrogen_bonds_accepted": 0, "angle_from_the_leaving_atom": 110}]}, {"point": "saddle 1", "what": "Between the two ends of its descents, Si2–F7 forms and H13 moves from F7 to O1.", "unstable_mode_per_cm": "462i", "that_mode_mostly_changes": ["F7–H13"], "free_energy_at_25_C_kJ_per_mol": {"ωB97M-V": 90.8, "PBE0-D3(BJ)": 92.6, "r²SCAN-D4": 82.9, "LC-ωPBE-D3(BJ)": 92.7, "CCSD(T)": 102.9, "ωB97M-V in C-PCM": 96.9}, "energy_without_thermal_terms_by_ωB97M-V_kJ_per_mol": 47.4, "centre": "Si2", "centre's_charge": 2.02, "centre's_neighbours": [{"atoms": "Si2–O5", "group": "O(Si), which leaves", "length_ang": 1.602, "bond_order": 0.77, "charge": -1.01, "hydrogen_bonds_accepted": 0}, {"atoms": "Si2–O1", "group": "OH₂", "length_ang": 1.736, "bond_order": 0.53, "charge": -0.71, "hydrogen_bonds_accepted": 0, "angle_from_the_leaving_atom": 111}, {"atoms": "Si2–O3", "group": "OH", "length_ang": 1.618, "bond_order": 0.8, "charge": -0.89, "hydrogen_bonds_accepted": 0, "angle_from_the_leaving_atom": 122}, {"atoms": "Si2–F4", "group": "F", "length_ang": 1.612, "bond_order": 0.61, "charge": -0.59, "hydrogen_bonds_accepted": 0, "angle_from_the_leaving_atom": 104}, {"atoms": "Si2–F7", "group": "F", "length_ang": 2.227, "bond_order": 0.19, "charge": -0.68, "hydrogen_bonds_accepted": 1, "angle_from_the_leaving_atom": 86}], "other_changing_bonds": [{"atoms": "O1–H13", "length_ang": 1.068, "bond_order": 0.56}, {"atoms": "F7–H13", "length_ang": 1.378, "bond_order": 0.23}]}, {"point": "intermediate 1", "what": "an adduct", "molecules": "Si₂H₆O₃F₂", "free_energy_at_25_C_kJ_per_mol": {"ωB97M-V": 2.2, "PBE0-D3(BJ)": 7.1, "r²SCAN-D4": -1.6, "LC-ωPBE-D3(BJ)": 6.7, "CCSD(T)": 7.0, "ωB97M-V in C-PCM": 7.6}, "energy_without_thermal_terms_by_ωB97M-V_kJ_per_mol": -46.3, "centre": "Si2", "centre's_charge": 2.0, "centre's_neighbours": [{"atoms": "Si2–O5", "group": "O(Si), which leaves", "length_ang": 1.63, "bond_order": 0.71, "charge": -1.03, "hydrogen_bonds_accepted": 0}, {"atoms": "Si2–O1", "group": "OH₂", "length_ang": 2.025, "bond_order": 0.31, "charge": -0.68, "hydrogen_bonds_accepted": 0, "angle_from_the_leaving_atom": 87}, {"atoms": "Si2–O3", "group": "OH", "length_ang": 1.641, "bond_order": 0.75, "charge": -0.91, "hydrogen_bonds_accepted": 0, "angle_from_the_leaving_atom": 121}, {"atoms": "Si2–F4", "group": "F", "length_ang": 1.665, "bond_order": 0.55, "charge": -0.62, "hydrogen_bonds_accepted": 0, "angle_from_the_leaving_atom": 97}, {"atoms": "Si2–F7", "group": "F", "length_ang": 1.618, "bond_order": 0.61, "charge": -0.59, "hydrogen_bonds_accepted": 0, "angle_from_the_leaving_atom": 115}]}, {"point": "saddle 2", "what": "Between the two ends of its descents, H9 moves from O3 to O5.", "unstable_mode_per_cm": "1396i", "that_mode_mostly_changes": ["O5–H9", "O3–H9"], "free_energy_at_25_C_kJ_per_mol": {"ωB97M-V": 94.5, "PBE0-D3(BJ)": 91.8, "r²SCAN-D4": 83.1, "LC-ωPBE-D3(BJ)": 93.8, "CCSD(T)": 104.2, "ωB97M-V in C-PCM": 97.3}, "energy_without_thermal_terms_by_ωB97M-V_kJ_per_mol": 57.3, "centre": "Si2", "centre's_charge": 2.01, "centre's_neighbours": [{"atoms": "Si2–O5", "group": "O(Si), which leaves", "length_ang": 1.832, "bond_order": 0.44, "charge": -0.95, "hydrogen_bonds_accepted": 0}, {"atoms": "Si2–O1", "group": "OH", "length_ang": 1.638, "bond_order": 0.76, "charge": -0.91, "hydrogen_bonds_accepted": 0, "angle_from_the_leaving_atom": 92}, {"atoms": "Si2–O3", "group": "OH₂", "length_ang": 1.743, "bond_order": 0.55, "charge": -0.79, "hydrogen_bonds_accepted": 0, "angle_from_the_leaving_atom": 74}, {"atoms": "Si2–F4", "group": "F", "length_ang": 1.657, "bond_order": 0.56, "charge": -0.62, "hydrogen_bonds_accepted": 0, "angle_from_the_leaving_atom": 166}, {"atoms": "Si2–F7", "group": "F", "length_ang": 1.624, "bond_order": 0.61, "charge": -0.59, "hydrogen_bonds_accepted": 0, "angle_from_the_leaving_atom": 91}], "other_changing_bonds": [{"atoms": "O3–H9", "length_ang": 1.203, "bond_order": 0.41}, {"atoms": "O5–H9", "length_ang": 1.241, "bond_order": 0.37}]}, {"point": "intermediate 2", "what": "an adduct", "molecules": "Si₂H₆O₃F₂", "free_energy_at_25_C_kJ_per_mol": {"ωB97M-V": 21.5, "PBE0-D3(BJ)": 27.2, "r²SCAN-D4": 20.1, "LC-ωPBE-D3(BJ)": 25.6, "CCSD(T)": 27.6, "ωB97M-V in C-PCM": 24.6}, "energy_without_thermal_terms_by_ωB97M-V_kJ_per_mol": -27.7, "centre": "Si2", "centre's_charge": 2.0, "centre's_neighbours": [{"atoms": "Si2–O5", "group": "OH(Si), which leaves", "length_ang": 1.984, "bond_order": 0.32, "charge": -0.82, "hydrogen_bonds_accepted": 0}, {"atoms": "Si2–O1", "group": "OH", "length_ang": 1.644, "bond_order": 0.74, "charge": -0.92, "hydrogen_bonds_accepted": 0, "angle_from_the_leaving_atom": 85}, {"atoms": "Si2–O3", "group": "OH", "length_ang": 1.645, "bond_order": 0.72, "charge": -0.9, "hydrogen_bonds_accepted": 0, "angle_from_the_leaving_atom": 81}, {"atoms": "Si2–F4", "group": "F", "length_ang": 1.622, "bond_order": 0.6, "charge": -0.59, "hydrogen_bonds_accepted": 0, "angle_from_the_leaving_atom": 86}, {"atoms": "Si2–F7", "group": "F", "length_ang": 1.665, "bond_order": 0.56, "charge": -0.62, "hydrogen_bonds_accepted": 0, "angle_from_the_leaving_atom": 178}]}, {"point": "saddle 3", "what": "Between the two ends of its descents, Si2–O5 breaks.", "unstable_mode_per_cm": "24i", "that_mode_mostly_changes": ["Si2–O5"], "free_energy_at_25_C_kJ_per_mol": {"ωB97M-V": 20.9, "PBE0-D3(BJ)": 27.0, "r²SCAN-D4": 18.6, "LC-ωPBE-D3(BJ)": 27.9, "CCSD(T)": 26.5, "ωB97M-V in C-PCM": 22.9}, "energy_without_thermal_terms_by_ωB97M-V_kJ_per_mol": -22.5, "note": "By ωB97M-V, with the thermal terms, it lies under a neighbouring minimum, and so is no barrier from that side.", "centre": "Si2", "centre's_charge": 2.03, "centre's_neighbours": [{"atoms": "Si2–O5", "group": "OH(Si), which leaves", "length_ang": 2.386, "bond_order": 0.16, "charge": -0.86, "hydrogen_bonds_accepted": 0}, {"atoms": "Si2–O1", "group": "OH", "length_ang": 1.626, "bond_order": 0.77, "charge": -0.91, "hydrogen_bonds_accepted": 0, "angle_from_the_leaving_atom": 79}, {"atoms": "Si2–O3", "group": "OH", "length_ang": 1.625, "bond_order": 0.76, "charge": -0.9, "hydrogen_bonds_accepted": 0, "angle_from_the_leaving_atom": 76}, {"atoms": "Si2–F4", "group": "F", "length_ang": 1.603, "bond_order": 0.63, "charge": -0.58, "hydrogen_bonds_accepted": 0, "angle_from_the_leaving_atom": 79}, {"atoms": "Si2–F7", "group": "F", "length_ang": 1.628, "bond_order": 0.6, "charge": -0.6, "hydrogen_bonds_accepted": 0, "angle_from_the_leaving_atom": 178}]}, {"point": "the products' complex", "molecules": "SiH₂O₂F₂ + SiH₄O", "free_energy_at_25_C_kJ_per_mol": {"ωB97M-V": -0.8, "PBE0-D3(BJ)": -2.5, "r²SCAN-D4": -7.0, "LC-ωPBE-D3(BJ)": 1.9, "CCSD(T)": 0.5, "ωB97M-V in C-PCM": 1.2}, "energy_without_thermal_terms_by_ωB97M-V_kJ_per_mol": -40.3, "centre": "Si2", "centre's_charge": 2.08, "centre's_neighbours": [{"atoms": "Si2–O5", "group": "OH(Si), which leaves", "length_ang": 3.626, "bond_order": 0, "charge": -0.87, "hydrogen_bonds_accepted": 1}, {"atoms": "Si2–O1", "group": "OH", "length_ang": 1.612, "bond_order": 0.79, "charge": -0.91, "hydrogen_bonds_accepted": 0}, {"atoms": "Si2–O3", "group": "OH", "length_ang": 1.598, "bond_order": 0.82, "charge": -0.93, "hydrogen_bonds_accepted": 0}, {"atoms": "Si2–F4", "group": "F", "length_ang": 1.598, "bond_order": 0.64, "charge": -0.58, "hydrogen_bonds_accepted": 0}, {"atoms": "Si2–F7", "group": "F", "length_ang": 1.602, "bond_order": 0.63, "charge": -0.58, "hydrogen_bonds_accepted": 0}]}], "barrier": {"at_25_C_kJ_per_mol": {"ωB97M-V": 94.5, "PBE0-D3(BJ)": 92.6, "r²SCAN-D4": 84.7, "LC-ωPBE-D3(BJ)": 93.8, "CCSD(T)": 104.2, "ωB97M-V in C-PCM": 97.3}, "range_over_the_methods_kJ_per_mol": 19.5, "that_range_as_percent_of_ωB97M-V's_barrier": 21, "by_ωB97M-V_it_runs": "from the separate reactants to saddle 2", "its_parts_by_ωB97M-V_kJ_per_mol": {"energy_in_a_vacuum": 54.1, "the_continuum": 3.2, "zero_point_energy": 3.7, "thermal_enthalpy": -4.7, "minus_T_times_entropy": 38.1}, "the_same_rise_by_the_structures'_B3LYP-D4_kJ_per_mol": 107.4}, "rates": [{"celsius": 25, "barrier_by_ωB97M-V_kJ_per_mol": 94.5, "log10_of_the_rate_per_second_with_1_mol_per_L_of_etchant": {"ωB97M-V": -3.8, "PBE0-D3(BJ)": -3.4, "r²SCAN-D4": -2.0, "LC-ωPBE-D3(BJ)": -3.6, "CCSD(T)": -5.5, "ωB97M-V in C-PCM": -4.3}, "log10_of_the_dilute_rate_constant_from_the_separate_reactants_by_ωB97M-V_L_per_mol_s": -3.8}, {"celsius": 80, "barrier_by_ωB97M-V_kJ_per_mol": 101.4, "log10_of_the_rate_per_second_with_1_mol_per_L_of_etchant": {"ωB97M-V": -2.1, "PBE0-D3(BJ)": -1.9, "r²SCAN-D4": -0.5, "LC-ωPBE-D3(BJ)": -2.0, "CCSD(T)": -3.6, "ωB97M-V in C-PCM": -2.6}}], "another_path": {"mechanism": "associative: the centre takes a new group, and the bond breaks afterwards", "points": ["the reactants' complex", {"point": "saddle 4", "what": "Between the two ends of its descents, Si2–F7 forms and H13 moves from F7 to O5.", "unstable_mode_per_cm": "680i", "that_mode_mostly_changes": ["F7–H13", "O5–H13"], "free_energy_at_25_C_kJ_per_mol": {"ωB97M-V": 98.6, "PBE0-D3(BJ)": 98.4, "r²SCAN-D4": 90.2, "LC-ωPBE-D3(BJ)": 99.0, "CCSD(T)": 110.2, "ωB97M-V in C-PCM": 101.7}, "energy_without_thermal_terms_by_ωB97M-V_kJ_per_mol": 60.9, "centre": "Si2", "centre's_charge": 2.0, "centre's_neighbours": [{"atoms": "Si2–O5", "group": "OH(Si), which leaves", "length_ang": 1.724, "bond_order": 0.53, "charge": -0.88, "hydrogen_bonds_accepted": 0}, {"atoms": "Si2–O1", "group": "OH", "length_ang": 1.622, "bond_order": 0.79, "charge": -0.9, "hydrogen_bonds_accepted": 0, "angle_from_the_leaving_atom": 116}, {"atoms": "Si2–O3", "group": "OH", "length_ang": 1.622, "bond_order": 0.79, "charge": -0.9, "hydrogen_bonds_accepted": 0, "angle_from_the_leaving_atom": 116}, {"atoms": "Si2–F4", "group": "F", "length_ang": 1.622, "bond_order": 0.58, "charge": -0.6, "hydrogen_bonds_accepted": 0, "angle_from_the_leaving_atom": 96}, {"atoms": "Si2–F7", "group": "F", "length_ang": 2.115, "bond_order": 0.23, "charge": -0.63, "hydrogen_bonds_accepted": 1, "angle_from_the_leaving_atom": 69}], "other_changing_bonds": [{"atoms": "O5–H13", "length_ang": 1.112, "bond_order": 0.5}, {"atoms": "F7–H13", "length_ang": 1.293, "bond_order": 0.28}]}, "intermediate 2", "saddle 3", "the products' complex"], "barrier_at_25_C_kJ_per_mol": {"ωB97M-V": 98.6, "PBE0-D3(BJ)": 98.4, "r²SCAN-D4": 91.7, "LC-ωPBE-D3(BJ)": 99.0, "CCSD(T)": 110.2, "ωB97M-V in C-PCM": 101.7}}, "net_reaction": {"about": "That bond's reaction with the neutral reagent, between separate molecules in the continuum with no explicit water, each at 1 mol/L but for water, which is pure. Against eight measured equilibria, ωB97M-V's net reactions are 28 kJ/mol (109%) too favourable for the four in which HF replaces a borate's OH, and 6 (47%) off on average for the rest. Against the NBS tables (Wagman et al., J. Phys. Chem. Ref. Data 11, Suppl. 2, 1982), ωB97M-V in SMD hydrates a lone HF 14 kJ/mol (43%) too weakly, and a water 4 kJ/mol (16%) too strongly, which by itself makes the side with HF too high.", "smiles": "F + O[Si](O)(F)O[SiH3] >> O[SiH3] + O[Si](O)(F)F", "free_energy_at_25_C_kJ_per_mol": {"ωB97M-V": -25.3, "PBE0-D3(BJ)": -23.9, "r²SCAN-D4": -28.9, "LC-ωPBE-D3(BJ)": -22.0, "CCSD(T)": -24.2, "ωB97M-V in C-PCM": -21.9}, "energy_without_thermal_terms_by_ωB97M-V_kJ_per_mol": -19.7}, "other_saddles_or_held_points": {"about": "These are the structures' own B3LYP-D4 energies, with no thermal terms, above the reactants' complex. None is on the paths above.", "list": [{"between": ["the products' complex", "intermediate 1"], "is_a_saddle": true, "energy_kJ_per_mol": 102.1, "changing_bonds_ang": ["Si–O 1.87", "O–H 1.20", "O–H 1.25"]}]}, "starts_in_the_search": 14945, "doubts": ["Some of these results are doubtful; see the notes after them."], "series": ["Si–OSiH₃, with OH or F on the centre, in which what changes is the number of F groups on the centre", "Si(OH)₂F–OSiH₃ with each etchant"], "structures_ang": {"the separate cluster": ["O -0.941 -0.602 2.108", "Si -0.196 0.343 1.020", "O 1.367 0.497 1.417", "F -0.907 1.789 1.046", "O -0.298 -0.211 -0.478", "Si 0.208 -0.415 -2.037", "H -1.900 -0.738 2.070", "H 1.624 0.772 2.311", "H -0.472 0.583 -2.893", "H -0.159 -1.785 -2.459", "H 1.676 -0.231 -2.105"], "the reactants' complex": ["O 0.245 1.413 -1.071", "Si -0.948 0.657 -0.237", "O -1.860 1.669 0.632", "F -1.981 0.023 -1.284", "O -0.247 -0.504 0.601", "Si 0.329 -2.010 0.964", "F 2.658 0.683 -1.354", "H 1.737 0.956 -1.245", "H -1.475 2.198 1.347", "H 0.214 -2.199 2.426", "H -0.479 -3.022 0.245", "H 1.745 -2.089 0.543", "H 0.061 2.227 -1.569"], "saddle 1": ["O -1.058 1.152 -1.151", "Si -1.033 0.151 0.267", "O -1.840 -1.250 0.206", "F -2.052 1.029 1.155", "O 0.359 0.290 1.046", "Si 1.970 -0.105 0.894", "F 0.166 -0.701 -1.406", "H -1.869 1.518 -1.555", "H -1.454 -1.939 -0.357", "H 2.125 -1.559 0.672", "H 2.576 0.669 -0.210", "H 2.595 0.277 2.179", "H -0.486 0.467 -1.738"], "intermediate 1": ["O 1.196 -1.699 0.737", "Si -0.443 -0.860 -0.107", "O -1.156 -1.422 1.259", "F -1.827 -0.299 -0.843", "O 0.386 0.543 -0.120", "Si 0.189 2.111 -0.609", "F -0.084 -1.885 -1.307", "H 1.376 -1.411 1.649", "H -2.104 -1.235 1.334", "H -0.991 2.711 0.056", "H 1.414 2.843 -0.217", "H 0.017 2.169 -2.080", "H 2.026 -1.565 0.248"], "saddle 2": ["O 1.815 -0.639 -0.493", "Si 0.223 -0.721 -0.869", "O -0.559 0.539 -1.786", "F 0.352 -1.691 -2.207", "O -0.198 0.593 0.336", "Si -0.339 0.818 1.978", "F -0.669 -1.804 -0.051", "H 2.401 -1.200 -1.024", "H -0.715 1.037 -0.701", "H -0.024 2.232 2.278", "H 0.622 -0.088 2.645", "H -1.722 0.508 2.410", "H -1.188 0.415 -2.516"], "intermediate 2": ["O 0.624 0.911 -1.860", "Si -0.580 0.080 -1.110", "O -0.372 -1.366 -0.356", "F -1.865 0.967 -0.671", "O 0.257 0.739 0.563", "Si 0.645 -0.166 1.963", "F -1.305 -0.519 -2.484", "H 0.583 0.902 -2.828", "H -0.711 -2.150 -0.814", "H 1.141 0.856 2.910", "H -0.580 -0.806 2.471", "H 1.703 -1.139 1.640", "H 0.459 1.691 0.575"], "saddle 3": ["O 0.608 0.826 -1.811", "Si -0.705 0.013 -1.302", "O -0.525 -1.320 -0.391", "F -1.917 0.960 -0.854", "O 0.135 0.857 0.765", "Si 0.707 -0.112 2.010", "F -1.328 -0.577 -2.687", "H 0.745 0.869 -2.771", "H -0.804 -2.166 -0.775", "H 1.261 0.790 3.048", "H -0.429 -0.881 2.553", "H 1.771 -1.019 1.524", "H 0.482 1.760 0.691"], "the products' complex": ["O -0.823 1.575 0.750", "Si -0.081 1.950 -0.632", "O -0.208 0.771 -1.704", "F -0.691 3.271 -1.293", "O -0.145 -1.676 -0.682", "Si 0.420 -1.929 0.874", "F 1.445 2.342 -0.343", "H -0.684 2.087 1.562", "H -0.817 -2.274 -1.049", "H 1.099 -3.243 0.963", "H 1.375 -0.824 1.099", "H -0.694 -1.873 1.849", "H -0.195 -0.177 -1.392"], "saddle 4": ["O 1.546 0.646 1.613", "Si 0.122 0.081 1.078", "O -0.818 -0.884 1.982", "F -0.750 1.446 1.158", "O -0.017 -0.118 -0.629", "Si -0.761 0.689 -1.949", "F 1.146 -1.654 0.434", "H 2.295 0.030 1.614", "H -0.551 -1.813 2.065", "H -0.401 -0.125 -3.123", "H -0.193 2.048 -1.997", "H -2.211 0.701 -1.684", "H 0.592 -1.046 -0.564"]}, "notes_on_the_results": {"doubts": ["For saddle 3: the surface is so flat that the vibrations don't confirm it as a saddle."]}, "run_times": ["search by a learned potential (OrbMol-v2) plus a model of solvation, 2 runs (11 to 13 atoms): 97 to 980 s each on 16 vCPUs (AMD EPYC).", "convergence of saddles, with the descents to their ends, by B3LYP-D4 in C-PCM water, in PySCF, 5 runs (13 atoms): 190 to 421 s each on 4 vCPUs (AMD EPYC, Intel Xeon).", "relaxation of the lowest candidates by B3LYP-D4 in C-PCM water, in PySCF, 8 runs (2 to 13 atoms): 12 to 315 s each on 4 vCPUs (AMD EPYC, Intel Xeon).", "vibrations by B3LYP-D4 in C-PCM water, in PySCF, 8 runs (13 atoms): 104 to 185 s each on 16 vCPUs (AMD EPYC, Intel Xeon).", "def2-TZVPD single points in PySCF, in four functionals in SMD water, and in ωB97M-V also in C-PCM and a vacuum, 13 runs (2 to 13 atoms): 11 to 254 s each on 4 vCPUs (AMD EPYC, Intel Xeon).", "vibrations by B3LYP-D4 in C-PCM water, in PySCF, 4 runs (2 to 11 atoms): 7 to 245 s each on 4 vCPUs (AMD EPYC).", "search by a learned potential (OrbMol-v2) plus a model of solvation, 3 runs (2 to 7 atoms): 11 to 118 s each on 4 vCPUs (AMD EPYC)."]}